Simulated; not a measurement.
{"formula": "SrIrGaSn", "space_group": "R3m", "property": "optical response and colour of a metal", "method": {"name": "r²SCAN", "program": "dft", "known_error": "In our tests on 21 metals, its reflectance near 633 nm missed the measured one by 4 percentage points in the median, but by 19 to 28 in copper, TiN and AuAl₂, and in an earlier test by 38 in VN."}, "notes": ["The spectrum is that of independent particles, without local fields or spin–orbit coupling. The free electrons' damping isn't calculated, but taken as 0.1 eV. The transitions between bands are smeared by 0.1 eV, and their lifetimes, which would smooth peaks and dips, are left out.", "A reflectance is a flat surface's at normal incidence, and the colour is that of its mirror reflection in daylight. They and ε are means over polarisations. The film is free-standing and has that mean ε, and the sunlight is AM1.5G. The sphere is far smaller than the wavelength, and a value for a range is a mean over photon energy.", "The lowest plasmon is taken as the first energy at which ε₁ rises through zero with an ε₂ under 2, or under 5 if that zero is sharp. The strongest peak of energy loss can lie far higher. Over 8 eV ε₁ often grazes zero, so the plasmon can be many eV wide, and another zero could have counted. Its energy hasn't been tested against measurement."], "values": {"unscreened_plasma_energy_of_free_electrons_eV": 4.55, "least_unscreened_plasma_energy_over_polarisations_eV": 3.5, "polarisation_of_plasmon_and_onset": "across c", "lowest_plasmon_eV": 13.69, "interband_onset_eV": null, "reflectance_percent": {"450 nm": 47, "550 nm": 53, "633 nm": 61, "650 nm": 62}, "permittivity_at_633_nm": {"ε1": -8.2, "ε2": 13}, "interband_ε2": {"0.5 eV": 5.5, "0.75 eV": 9.1, "1 eV": 21, "1.25 eV": 28, "1.5 eV": 25, "2 eV": 11, "3 eV": 6.1, "5 eV": 5.5}, "plasmonic_quality_−ε1/ε2_at_633_nm": 0.66, "colour_CIELAB": {"L*": 78, "a*": 2, "b*": 8, "C*": 8}, "sunlight_absorbed_by_an_opaque_piece_percent": 46, "daylight_through_a_10_nm_film_percent": 39, "width_of_hyperbolic_range_eV": 0.0, "absorption_of_a_small_sphere_in_water_um2_per_um3": {"400 to 700 nm": 26, "700 to 1350 nm": 5.8}, "mean_interband_ε2_from_800_to_2500_nm": 19}, "structure": {"cell": {"a": 4.383, "c": 17.395}, "sites": [["Sr", "3a", 0, 0, 0], ["Ir", "3a", 0, 0, 0.1944], ["Ga", "3a", 0, 0, 0.5518], ["Sn", "3a", 0, 0, 0.7997]], "relaxed_in": "r²SCAN", "starting_structure": "a calculated one from the Alexandria database"}, "ground_state": {"method": "r²SCAN", "program": "dft", "energy_above_hull_meV_per_atom": 89, "magnetic_order": "none"}, "notes_on_the_results": {"notes": ["The free electrons' plasma energy is 4.55 eV (5.0 across c and 3.5 along c). The plasmon is given for light polarised across c, where the crystal conducts best. That polarisation's ε₁ first rises through zero at 0.79 eV, but with an ε₂ of 20 that is too damped to count as a plasmon. The lowest zero that is sharp, or has little loss, is the plasmon at 13.69 eV. By axis, the lowest plasmons are: none under 8 eV (a zero at 0.79 eV is too damped) across c and 7.90 eV (a zero at 0.90 eV is too damped) along c.", "Up to 8 eV, the mean ε₂ of the transitions between bands has local peaks of 29 at 1.3 eV, 7.1 at 4.4 eV and 7.9 at 6.3 eV. For light polarised across c, the ε₂ of the transitions between bands is already over 1 at 0.3 eV, the lowest energy that is looked at, so no onset is given. A clear window, in which it stays under 1 just above the plasmon, is looked for only where the plasmon lies under 5 eV.", "At 633 nm, by axis, ε is −14 + 14i across c and 2.5 + 10i along c. Depending on the polarisation, it reflects 72% across c and 39% along c, a contrast of 33 points.", "Between 0.5 and 5 eV, a small sphere of it in water absorbs with its most prominent peak at 4.76 eV, where its cross-section for each volume is 59 μm² per μm³ and ε is −0.11 + 5.7i for the polarisation that absorbs most. The sphere's plasmon needs ε₁ near −3.5 and a small ε₂.", "From 1.34 eV to 3.16 eV, ε₁ is negative for one polarisation and positive for another, and that is the widest of several such stretches. But to count as hyperbolic it has to be larger in size than ε₂ in both, and no such range is 0.05 eV wide. Within that stretch it comes nearest at 2.56 eV, where ε is −5.8 + 7.8i across c and 5.0 + 6.8i along c."]}, "run_times": {"this_property": ["r²SCAN single point with independent-particle optics (4 atoms, 700 k-points, 175-point k-mesh for the optics, 66 bands, k·p interpolation between the k-points): 59 s on 4 vCPUs (Intel Xeon)."]}}